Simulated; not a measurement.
{"formula": "Ti4Ta2C3P3", "space_group": "C2/c", "property": "electric field gradients and quadrupole couplings", "method": {"name": "r²SCAN", "program": "dft", "known_error": "In our tests on 74 crystals, 83 quadrupole couplings of various elements lay typically 10% from the measured ones, and within 25% four times in five, though small ones can be far off."}, "notes": ["The gradients are for atoms at rest. Vzz is the tensor's principal value of largest size. A coupling is the size of eQVzz/h, for the isotope's tabulated quadrupole moment Q (Stone, IAEA, INDC(NDS)-0833, 2021). A site's number counts its element's sites in the structure's order.", "Spin–orbit coupling is left out, which can move the gradients at and beside Ta. In our tests it moved some heavy elements' by next to nothing, and Bi's in Bi₂Se₃ by over half."], "caution": "Some of these results are doubtful; see the notes after them.", "values": {"sites": {"Ti1": {"Vzz_1e21_V_per_m2": -0.83, "asymmetry": 0.4, "Vzz_axis": "at 65° to its shortest bond (to C)", "isotope": "49Ti", "quadrupole_coupling_size_MHz": 4.93, "highest_NQR_line_MHz": 1.04}, "Ti2": {"Vzz_1e21_V_per_m2": -0.83, "asymmetry": 0.38, "Vzz_axis": "at 65° to its shortest bond (to C)", "isotope": "49Ti", "quadrupole_coupling_size_MHz": 4.97, "highest_NQR_line_MHz": 1.05}, "Ta": {"Vzz_1e21_V_per_m2": -1.42, "asymmetry": 0.8, "isotope": "181Ta", "quadrupole_coupling_size_MHz": 109, "highest_NQR_line_MHz": 21.7}, "C1": {"Vzz_1e21_V_per_m2": -0.63, "asymmetry": 0.56}, "C2": {"Vzz_1e21_V_per_m2": 0.38, "asymmetry": 0.36}, "P1": {"Vzz_1e21_V_per_m2": -1.79, "asymmetry": 0.25}, "P2": {"Vzz_1e21_V_per_m2": -1.85, "asymmetry": 0.25}}}, "structure": {"cell": {"a": 9.667, "b": 5.582, "c": 11.882, "beta": 105.76}, "sites": [["Ti", "8f", 0.1172, 0.0803, 0.1014], ["Ti", "8f", 0.2148, 0.0851, 0.3986], ["Ta", "8f", 0.0509, 0.4153, 0.8983], ["C", "4c", 0.25, 0.25, 0], ["C", "8f", 0.0837, 0.2489, 0.5], ["P", "4e", 0, 0.9248, 0.25], ["P", "8f", 0.1708, 0.4127, 0.2503]], "relaxed_in": "r²SCAN", "starting_structure": "a calculated one from the Open Quantum Materials Database"}, "ground_state": {"method": "r²SCAN", "program": "dft", "energy_above_hull_meV_per_atom": 0, "magnetic_order": "none"}, "notes_on_the_results": {"notes": ["At Ta, C1, C2, P1 and P2, a coarser mesh of k-points may change the gradient by up to a quarter, or by 0.04 × 10²¹ V/m² where it is small.", "Where the asymmetry is near 1, Vzz's sign and axis say little."]}, "run_times": {"this_property": ["r²SCAN single point with electric field gradients, 2 runs (24 atoms): 19 s (288 k-points) and 39 s (640 k-points) on 16 vCPUs (AMD EPYC)."]}}